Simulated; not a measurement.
{"step": "RuO(chd)* → RuO* + chd*", "abbreviations": {"chd": "1,3-cyclohexadiene, C6H8"}, "face": "Ru(10-11)", "about": "Part of a network of reactions for the thermal atomic layer deposition of Ru on itself. The slab was cut from the crystal at rev-vdW-DF2's lattice (a = 2.711, c = 4.276 Å), and is 6.5 Å thick, with its lowest 50% of atoms held. In rev-vdW-DF2 its surface energy is 10% above that of the lowest face that was tried, (0001). In rev-vdW-DF2's tests of this slab with Cl, CO and an adatom, a finer k-mesh than the energies' moved an energy of adsorption by up to 0.02 eV (1.0%), a wider cell (where the site was the same) by 0.008 eV (0.4%), and more held layers by 0.09 eV (4.8%), where the percentages are of those energies' mean size.", "method": "Plane-wave PAW DFT in our DFT code. rev-vdW-DF2 made the structures and vibrations, from starts that learned potentials proposed, and r²SCAN+rVV10, optB88-vdW and RPBE are single points on those structures. optB88-vdW is close kin to rev-vdW-DF2, so their agreement shows little, and RPBE has no dispersion, so it binds large fragments too weakly. A star marks what is adsorbed. Each fragment is alone in its cell on a clean face, where a film that grows is crowded and rough. Energies are electronic, with no zero-point energy unless they say so. The slab is Ru56, with its lowest 28 atoms held, in a cell of 0.93 nm² by 25 Å, with a dipole correction. Its k-mesh is 2×2 shifted for structures and 3×3 for energies, which are extrapolated from a Gaussian smearing of 0.2 eV. Each energy had a search for lower electronic states. rev-vdW-DF2's also tested for a magnet, and the other methods have spin only where it found one. Wavenumbers are with the slab held still, so by the reduced mass the stretch of a bond to one of its atoms is too low, by up to about half where that atom is much the lighter. Reactants and products are each at their lowest found, and apart, from runs that aren't among those timed here. Atoms count as bonded within 1.22 times the sum of their covalent radii plus 0.1 Å, and hollows of different stacking aren't told apart.", "search": "The learned potential PET-MAD began 64 scans, and refined the lowest. Another learned potential climbed from 32 copies of the lowest tops. DFT tried 3 of the lowest paths, and a lower one may exist. Moves between sites and conformers are taken to be faster than the step. One calculator jumped between all these structures, which is the likely cause of any warning on its trajectory's energy.", "known_errors": ["Against 15 barriers of small molecules on Ru, Rh, Ir and NiAl, derived from measurements (three are those of functionals that match molecular beams, one of them RPBE), the mean absolute error was 0.41 eV (46% of the mean size) in rev-vdW-DF2, 0.50 (55%) in r²SCAN+rVV10, 0.35 (39%) in optB88-vdW and 0.16 (18%) in RPBE. On average rev-vdW-DF2 put the 7 from the gas 0.56 eV (77%) too low, the 5 splittings on the surface 0.29 eV (31%) too low and the 3 recombinations 0.28 eV (22%) too high. In rev-vdW-DF2, 29 differences between them of over 0.2 eV (0.87 on average) were 58% off, and 86% had the right sign. So rev-vdW-DF2 missed our pass mark (0.2 eV and 25%, with differences under 50% off and 85% right in sign). RPBE met it. Trends between faces are barely tested. No measured case had a halogen, a precursor or a large ligand, or was on Mo or a silicide.", "In all 26 whole reactions that were checked against tabulated enthalpies (of metal halides, carbonyls and RuO₄), all four methods put the way from the gaseous precursor to the film too far uphill, by a mean 1.6 to 1.9 eV a molecule (47% to 57% of the mean size). Their spread doesn't show this error, and how it's shared among the steps is unknown.", "A random 162 steps were searched again on PET-MAD alone, about three times as hard and from another seed. In rev-vdW-DF2 its top was over 0.1 eV lower (about 14% of a typical barrier) in 24, and that much higher in 11. Only 10 of the lower ones were converged saddles that lead to the products, and those were at most 0.5 eV lower.", "As a test of the program alone, VASP made r²SCAN+rVV10 single points on the same structures for 1099 steps of smaller fragments without spin. Its barriers differed from our DFT code's by a mean 0.004 eV (0.6% of their mean size), and by at most 0.03."], "outcome": "On the lowest proposed path DFT couldn't converge this step's saddle, so the barrier is only an estimate, which may be too high or too low. The top is no stationary point: DFT relaxed it with its reacting coordinates held where PET-MAD's path was highest, and with springs on any other bond within the adsorbate that was about to part. Its distances from the slab were held too, as a first relaxation slid away from that point or was otherwise unsound. ", "reaction_energy_eV": {"rev-vdW-DF2": -0.2, "r²SCAN+rVV10": -0.27, "optB88-vdW": -0.06, "RPBE": 0.1, "range": "0.37 eV, 235% of their mean size (0.21 eV without RPBE)", "signs": "differ, but only by RPBE's"}, "in_rev-vdW-DF2": {"apart": {"RuO(chd)*": "Ru to 4 Ru; C to 1 Ru (×2); O to 2 Ru", "RuO*": "Ru to 4 Ru; O to 2 Ru", "chd*": "C to 2 Ru (×2); H to 1 Ru (×2); C to 1 Ru (×2)"}, "at_the_top": {"bonds_to_the_slab_Å": {"Ru1–Ru(s)": [2.47, 2.53, 2.66, 2.69], "O16–Ru(s)": [2.0, 2.03]}, "own_bonds_Å": {"Ru1–C2": 2.31, "Ru1–C4": 2.19, "C2–C4": 1.42, "Ru1–C6": 2.19, "C4–C6": 1.43, "C6–C8": 1.51, "C8–C11": 1.54, "Ru1–C14": 2.43, "C2–C14": 1.43, "C11–C14": 1.51, "Ru1–O16": 1.98}, "bader_charge_e": -0.52, "bader_charges_e": {"Ru1": 0.5, "C2": -0.09, "C4": -0.1, "C6": -0.11, "C8": 0.06, "C11": 0.05, "C14": -0.17, "O16": -0.85}, "work_function_eV": {"clean": 5.2, "with_it": 4.17}, "d_band_centre_of_the_bonded_atoms_when_clean_eV": -1.38, "largest_move_of_a_slab_atom_Å": 0.16, "wavenumbers_cm-1": "14 26 55 87 112 147 175 208 231 335 354 361 425 495 512 547 556 730 758 797 831 854 894 908 959 979 1001 1063 1092 1114 1160 1211 1248 1291 1318 1362 1409 1420 1438 1445 2850 2892 2903 2931 2985 3057 3060 3086", "structure_Å": "Ru1 0.00 0.00 1.64; C2 -1.63 1.05 2.91; H3 -2.68 1.05 2.62; C4 -1.06 -0.07 3.56; H5 -1.65 -0.96 3.76; C6 0.35 0.01 3.81; H7 0.85 -0.89 4.16; C8 0.93 1.34 4.22; H9 2.03 1.28 4.27; H10 0.58 1.57 5.25; C11 0.50 2.47 3.26; H12 0.33 3.41 3.83; H13 1.30 2.70 2.54; C14 -0.77 2.13 2.52; H15 -1.30 2.99 2.08; O16 0.20 -1.95 1.41; Ru(s) 1.37 1.29 -0.28; Ru(s) 1.37 -1.43 -0.13; Ru(s) -1.29 1.40 0.07; Ru(s) -1.31 -1.54 0.12"}}, "run_times": ["a search for a fragment's poses with the learned potential PET-MAD (72 atoms): 506 s on 16 vCPUs (Intel Xeon).", "a search for a step's saddles with the learned potential PET-MAD (72 atoms): 4,532 s on 16 vCPUs (Intel Xeon).", "rev-vdW-DF2 search for a saddle and its ends in our DFT code, with the learned potential PET-MAD choosing the steps (72 atoms): 2,490 s on 16 vCPUs (AMD EPYC).", "rev-vdW-DF2 relaxation of a slab in our DFT code (56 atoms): 27 s on 16 vCPUs (AMD EPYC).", "rev-vdW-DF2 single point on a slab in our DFT code, with a search for lower electronic states, 3 runs (56 to 72 atoms): 19 to 386 s each on 16 vCPUs (AMD EPYC, Intel Xeon).", "r²SCAN+rVV10 single point on a slab in our DFT code, with a search for lower electronic states, 2 runs (56 to 72 atoms): 107 to 188 s each on 16 vCPUs (AMD EPYC).", "optB88-vdW single point on a slab in our DFT code, with a search for lower electronic states, 2 runs (56 to 72 atoms): 47 to 68 s each on 16 vCPUs (AMD EPYC, Intel Xeon).", "RPBE single point on a slab in our DFT code, with a search for lower electronic states, 2 runs (56 to 72 atoms): 29 to 32 s each on 16 vCPUs (AMD EPYC).", "searches for saddles and their ends with a learned potential, and not DFT (72 atoms): 24 s on one shared H100.", "rev-vdW-DF2 relaxation of a held top in our DFT code, with the learned potential PET-MAD choosing the steps (72 atoms): 47 s on 16 vCPUs (AMD EPYC).", "rev-vdW-DF2 force constants of an adsorbate by finite differences in our DFT code, 3 runs (72 atoms): 495 to 964 s each on 16 vCPUs (AMD EPYC, Intel Xeon)."]}